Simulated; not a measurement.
{"formula": "AlN", "crystal": "AlN", "space_group": "P6_3mc", "property": "how much a point defect lowers the lattice thermal conductivity", "of": {"defect": "Mg on Al's site", "site": "2b (0.3333, 0.6667, 0.0017)", "charge": -1, "unpaired_electrons": 0, "guest's_distance_from_that_site_in_r²SCAN_Å": 0.01, "masses_amu": {"Mg": 24.3, "Al": 27.0}, "1e20_per_cm3_as_percent_of_the_atoms": 0.1}, "series": ["Defects on Al's site in AlN, at a charge of −1, as scatterers of heat", "Mg on Al's site in AlN, at each charge, as a scatterer of heat", "Mg on Al's site in different crystals, at a charge of −1, as a scatterer of heat"], "method": {"programs": "VASP 6.6.1 for the forces, phono3py 4.13 for three-phonon scattering and the Boltzmann equation, FourPhonon 1.3 for four-phonon scattering, and our own scripts for the sum over the three lowest branches, isotope scattering (by Tamura's formula), relaxations, force constants and T-matrix", "steps": ["The defect's spin and starting structure were taken from a separate search of ours in VASP, among several structures. By that search's energies in r²SCAN, set against HSE06's band edges, this is its stable charge for Fermi levels from 1.07 to 5.6 eV above the valence-band top, in a gap of 5.6 eV.", "It was relaxed in r²SCAN in supercells of 72 and 192 sites, and from r²SCAN's structure in HSE06 and in PBEsol in 72, each at that method's own lattice constants, in a uniform background charge. Since one k-point can distort a defect in the small supercell, r²SCAN relaxed it there with 3 symmetric ones, and the force that one alone then leaves was taken out of the other two methods' relaxations. Its distances and stretching constants are given for the large supercell in r²SCAN, and for the small one in the other two.", "In each of those, force constants were calculated for the guest and its first neighbours, and for any far-moved or spin-bearing atoms and their neighbours, by moves of ±0.02 Å, with symmetry used for equivalent atoms. In r²SCAN's small supercell that was done for the nearest 18 atoms, out to about the second neighbours, and every method takes the outer ones' part from there. HSE06 and PBEsol take the change from the small supercell to the large one from r²SCAN. Further out, to about 9 Å, the change in the force constants comes from the defect's strain and the pure crystal's third-order constants.", "Each phonon's rate of scattering is the T-matrix's, which holds to all orders for one defect in an endless crystal (after Mingo and others, 2010). It's averaged over the defect's orientations, multiplied by the concentration, and added to the phonon's other rates. A rate that is given for a frequency is a weighted mean over the phonons within about 12% of it, each scaled to it as the fourth power (or within about 20% and as the square, for the pure crystal's). So near a sharp resonance it can be far from the rate at that very frequency. Mass and bonds interfere, so their separate parts don't add up to the whole. A resonance here is a frequency at which one scattering channel's phase shift rises through an odd multiple of π/2, where that channel scatters as strongly as it can. It may be sharp or very broad, and is counted only if the shift goes on by at least 0.1π before it falls back. The shifts are found with the crystal's spectrum smoothed over about 0.2% of its highest frequency, so a resonance that needs a sharper feature of that spectrum, such as a flat band's edge, isn't counted. In 200 tests on coarser grids of frequencies and wavevectors, 96% gave the same result within 3%. In the others the lowest resonance moved by up to 60%, or was found on only one grid.", "The pure crystal was relaxed in each method, at 0 K and with no thermal expansion. HSE06's was relaxed in r²SCAN with the hybrid's change in the forces and stress added, as found in a supercell of 72 atoms.", "Its harmonic force constants come from moving each atom by ±0.02 Å, in r²SCAN in a supercell of 192 atoms. HSE06's and PBEsol's are those, plus the method's own difference from r²SCAN in 72 atoms. Each supercell has one k-point, away from Γ, and a cutoff of 420 eV. The dipoles' long-range part has VASP's Born charges in PBEsol, and the electronic permittivity in r²SCAN from our DFT code. It's multiplied by 1.01 in HSE06 and 0.92 in PBEsol, as fitted to their distant force constants.", "Its third- and fourth-order constants were fitted to the forces in small, randomly shaken supercells, in r²SCAN and in PBEsol. HSE06 has no fit of its own. It takes r²SCAN's, with the third order multiplied by 0.99, the ratio of the two methods' cubic forces in one shaken supercell.", "The conductivity is the lattice's alone, with three-phonon, four-phonon and natural isotope scattering, and is a mean over directions unless one is named. Relaxation times were summed over a mesh of 10,625 wavevectors, except in the three lowest branches, which our own script summed over 6,000 distinct ones that crowd towards Γ. There the three- and four-phonon rates are interpolated, with the three-phonon ones near Γ calculated on meshes two and four times as fine. For longer waves than were calculated, both are taken to fall as the square of the frequency. What the full solution of the Boltzmann equation adds to the relaxation times' result was taken from a mesh of 2,025 wavevectors, and the tunnelling between branches was added."], "known_error": "This method missed our pass mark against measurements at 300 K. For 11 impurities that give few free carriers, r²SCAN's added thermal resistivity is typically off by a factor of 1.6, either way, where the mark was 1.5. The worst three are off by 2.5 to 3, and the conductivity itself typically by 22%. Of 21 pairs of their samples that differ clearly, 15 are in the right order. A twelfth impurity gave no result. It's much worse for dopants that give free carriers. For five in Si, 3C-SiC and GaN, the measured added resistivity is typically four times r²SCAN's, and can be far more, probably because the carriers' own scattering is left out. So these values aren't those of a crystal with that many free carriers. The change in the force constants is cut off beyond the nearest atoms, in every method alike. Against r²SCAN's own forces for a frozen sound wave, on ten dopants, that put the bonds' part of the scattering off by about 10% in the middle of the acoustic band, and by a typical factor of 1.5 (2.7 at worst) at the lowest frequencies tested, either way. Against published calculations of 12 defects, r²SCAN's added resistivity is within 40% for nine. For three shallow dopants it's about two to four times smaller than theirs, which we haven't explained."}, "results": {"r²SCAN": {"mean_conductivity_at_300_K_without_free_carriers_W_per_m_K": {"pure": 339, "1e17 per cm³": 339, "1e18 per cm³": 338, "1e19 per cm³": 330, "1e20 per cm³": 273, "1e21 per cm³": 144}, "defects_per_cm3_that_lower_it_by": {"a tenth": 4.1e+19, "half": 6.4e+20}, "with_1e20_defects_per_cm3": {"fall_at_300_K_percent": 19, "added_thermal_resistivity_at_300_K_m_K_per_kW": 0.71, "conductivity_at_300_K_with_part_of_the_scattering_W_per_m_K": {"the change of mass alone": 337, "the change of the bonds alone": 263}, "other_conductivities_W_per_m_K": {"across c, at 300 K": {"pure": 347, "with_defects": 280}, "along c, at 300 K": {"pure": 324, "with_defects": 260}, "at 200 K": {"pure": 724, "with_defects": 494}, "at 400 K": {"pure": 219, "with_defects": 188}, "at 600 K": {"pure": 129, "with_defects": 117}, "with boundaries that limit free paths to 20 nm, at 300 K": {"pure": 36.8, "with_defects": 33.9}, "with boundaries that limit free paths to 100 nm, at 300 K": {"pure": 103, "with_defects": 86.3}, "with boundaries that limit free paths to 1000 nm, at 300 K": {"pure": 227, "with_defects": 178}}, "below_which_half_of_the_heat_is_carried_by_relaxation_times_at_300_K": {"frequency_THz": {"pure": 5.4}, "free_path_nm": {"pure": 280}}, "mean_scattering_rates_of_phonons_at_300_K_per_ns": {"2 THz": {"by_the_defects": 0.073, "by_their_mass_alone": 0.0011, "by_their_bonds_alone": 0.073, "in_the_pure_crystal": 3.2}, "3 THz": {"by_the_defects": 0.38, "by_their_mass_alone": 0.0058, "by_their_bonds_alone": 0.39, "in_the_pure_crystal": 7.0}, "4 THz": {"by_the_defects": 1.3, "by_their_mass_alone": 0.019, "by_their_bonds_alone": 1.4, "in_the_pure_crystal": 13}, "6 THz": {"by_the_defects": 13, "by_their_mass_alone": 0.13, "by_their_bonds_alone": 18, "in_the_pure_crystal": 32}, "8 THz": {"by_the_defects": 42, "by_their_mass_alone": 0.94, "by_their_bonds_alone": 48, "in_the_pure_crystal": 63}, "12 THz": {"by_the_defects": 24, "by_their_mass_alone": 1.8, "by_their_bonds_alone": 33, "in_the_pure_crystal": 150}}}, "lowest_resonance": "none up to 13 THz, below which over 90% of the pure crystal's heat is carried", "the_guest's_neighbours": [{"to": "3 N", "distance_Å": 2.02, "stretching_constant_eV_per_Å2": 6.7}, {"to": "1 N", "distance_Å": 2.05, "stretching_constant_eV_per_Å2": 5.5}], "Al's_neighbours_in_the_pure_crystal": [{"to": "3 N", "distance_Å": 1.89, "stretching_constant_eV_per_Å2": 9.0}, {"to": "1 N", "distance_Å": 1.9, "stretching_constant_eV_per_Å2": 8.2}], "principal_stiffnesses_against_moving_that_atom_alone_eV_per_Å2": {"Mg": [13.4, 15.7, 15.7], "Al in the pure crystal": [20.8, 23.0, 23.0]}}, "HSE06": {"mean_conductivity_at_300_K_without_free_carriers_W_per_m_K": {"pure": 334, "1e17 per cm³": 334, "1e18 per cm³": 333, "1e19 per cm³": 325, "1e20 per cm³": 269, "1e21 per cm³": 141}, "defects_per_cm3_that_lower_it_by": {"a tenth": 4.1e+19, "half": 6.3e+20}, "with_1e20_defects_per_cm3": {"fall_at_300_K_percent": 19, "added_thermal_resistivity_at_300_K_m_K_per_kW": 0.72, "conductivity_at_300_K_with_part_of_the_scattering_W_per_m_K": {"the change of mass alone": 332, "the change of the bonds alone": 259}, "other_conductivities_W_per_m_K": {"across c, at 300 K": {"pure": 342, "with_defects": 275}, "along c, at 300 K": {"pure": 320, "with_defects": 257}, "at 200 K": {"pure": 712, "with_defects": 484}, "at 400 K": {"pure": 216, "with_defects": 186}, "at 600 K": {"pure": 127, "with_defects": 116}, "with boundaries that limit free paths to 20 nm, at 300 K": {"pure": 36.8, "with_defects": 33.8}, "with boundaries that limit free paths to 100 nm, at 300 K": {"pure": 102, "with_defects": 85.6}, "with boundaries that limit free paths to 1000 nm, at 300 K": {"pure": 224, "with_defects": 175}}, "below_which_half_of_the_heat_is_carried_by_relaxation_times_at_300_K": {"frequency_THz": {"pure": 5.3}, "free_path_nm": {"pure": 280}}, "mean_scattering_rates_of_phonons_at_300_K_per_ns": {"2 THz": {"by_the_defects": 0.079, "by_their_mass_alone": 0.0011, "by_their_bonds_alone": 0.079, "in_the_pure_crystal": 3.3}, "3 THz": {"by_the_defects": 0.41, "by_their_mass_alone": 0.0059, "by_their_bonds_alone": 0.42, "in_the_pure_crystal": 7.1}, "4 THz": {"by_the_defects": 1.4, "by_their_mass_alone": 0.02, "by_their_bonds_alone": 1.5, "in_the_pure_crystal": 14}, "6 THz": {"by_the_defects": 14, "by_their_mass_alone": 0.13, "by_their_bonds_alone": 20, "in_the_pure_crystal": 32}, "8 THz": {"by_the_defects": 41, "by_their_mass_alone": 0.95, "by_their_bonds_alone": 47, "in_the_pure_crystal": 65}, "12 THz": {"by_the_defects": 25, "by_their_mass_alone": 1.8, "by_their_bonds_alone": 34, "in_the_pure_crystal": 150}}}, "lowest_resonance": "none up to 13 THz, below which over 90% of the pure crystal's heat is carried", "the_guest's_neighbours": [{"to": "3 N", "distance_Å": 2.01, "stretching_constant_eV_per_Å2": 6.9}, {"to": "1 N", "distance_Å": 2.04, "stretching_constant_eV_per_Å2": 5.4}], "Al's_neighbours_in_the_pure_crystal": [{"to": "3 N", "distance_Å": 1.89, "stretching_constant_eV_per_Å2": 8.8}, {"to": "1 N", "distance_Å": 1.9, "stretching_constant_eV_per_Å2": 7.9}], "principal_stiffnesses_against_moving_that_atom_alone_eV_per_Å2": {"Mg": [13.0, 15.5, 15.5], "Al in the pure crystal": [20.6, 22.8, 22.8]}}, "PBEsol": {"mean_conductivity_at_300_K_without_free_carriers_W_per_m_K": {"pure": 308, "1e17 per cm³": 308, "1e18 per cm³": 307, "1e19 per cm³": 299, "1e20 per cm³": 247, "1e21 per cm³": 128}, "defects_per_cm3_that_lower_it_by": {"a tenth": 4e+19, "half": 6.1e+20}, "with_1e20_defects_per_cm3": {"fall_at_300_K_percent": 20, "added_thermal_resistivity_at_300_K_m_K_per_kW": 0.81, "conductivity_at_300_K_with_part_of_the_scattering_W_per_m_K": {"the change of mass alone": 306, "the change of the bonds alone": 238}, "other_conductivities_W_per_m_K": {"across c, at 300 K": {"pure": 314, "with_defects": 252}, "along c, at 300 K": {"pure": 297, "with_defects": 237}, "at 200 K": {"pure": 644, "with_defects": 434}, "at 400 K": {"pure": 201, "with_defects": 172}, "at 600 K": {"pure": 118, "with_defects": 107}, "with boundaries that limit free paths to 20 nm, at 300 K": {"pure": 35.5, "with_defects": 32.7}, "with boundaries that limit free paths to 100 nm, at 300 K": {"pure": 97.6, "with_defects": 81.9}, "with boundaries that limit free paths to 1000 nm, at 300 K": {"pure": 211, "with_defects": 165}}, "below_which_half_of_the_heat_is_carried_by_relaxation_times_at_300_K": {"frequency_THz": {"pure": 5.2}, "free_path_nm": {"pure": 260}}, "mean_scattering_rates_of_phonons_at_300_K_per_ns": {"2 THz": {"by_the_defects": 0.092, "by_their_mass_alone": 0.0013, "by_their_bonds_alone": 0.093, "in_the_pure_crystal": 3.7}, "3 THz": {"by_the_defects": 0.49, "by_their_mass_alone": 0.0068, "by_their_bonds_alone": 0.51, "in_the_pure_crystal": 7.8}, "4 THz": {"by_the_defects": 1.7, "by_their_mass_alone": 0.023, "by_their_bonds_alone": 1.9, "in_the_pure_crystal": 15}, "6 THz": {"by_the_defects": 23, "by_their_mass_alone": 0.17, "by_their_bonds_alone": 32, "in_the_pure_crystal": 36}, "8 THz": {"by_the_defects": 33, "by_their_mass_alone": 0.94, "by_their_bonds_alone": 39, "in_the_pure_crystal": 70}, "12 THz": {"by_the_defects": 23, "by_their_mass_alone": 1.7, "by_their_bonds_alone": 30, "in_the_pure_crystal": 180}}}, "lowest_resonance": "none up to 12 THz, below which over 90% of the pure crystal's heat is carried", "the_guest's_neighbours": [{"to": "3 N", "distance_Å": 2.01, "stretching_constant_eV_per_Å2": 6.7}, {"to": "1 N", "distance_Å": 2.05, "stretching_constant_eV_per_Å2": 5.3}], "Al's_neighbours_in_the_pure_crystal": [{"to": "3 N", "distance_Å": 1.89, "stretching_constant_eV_per_Å2": 8.8}, {"to": "1 N", "distance_Å": 1.9, "stretching_constant_eV_per_Å2": 7.9}], "principal_stiffnesses_against_moving_that_atom_alone_eV_per_Å2": {"Mg": [12.5, 14.9, 14.9], "Al in the pure crystal": [19.6, 21.8, 21.8]}}}, "agreement": "At 300 K, 1e20 of these defects per cm³ lower the mean conductivity by 19% in r²SCAN, 19% in HSE06 and 20% in PBEsol. So the methods agree closely on the added resistivity, whose largest value is 1.13 times the smallest. Beside that of the Al that it replaces, the guest's mean stiffness is 33% lower in r²SCAN, 33% lower in HSE06 and 33% lower in PBEsol. In every method the change of the bonds alone scatters more than that of mass. None of them has a resonance in the range that was searched.", "structure": {"host": {"cell_in_Å": {"r²SCAN": {"a": 3.105, "c": 4.976}, "HSE06": {"a": 3.104, "c": 4.975}, "PBEsol": {"a": 3.113, "c": 4.982}}, "sites_in_r²SCAN": [["Al", "2b", 0.3333, 0.6667, 0.0017], ["N", "2b", 0.3333, 0.6667, 0.3833]], "starting_structure": "a measured one from the Crystallography Open Database"}, "the_guest's_place_in_r²SCAN_as_fractions_of_the_cell": [0.333, 0.667, 0.0], "nearby_atoms_in_r²SCAN_in_Å_from_the_guest_with_x_along_a_and_y_in_the_plane_of_a_and_b": [["Mg", 0.0, 0.0, 0.0], ["N", 1.66, -0.96, -0.62], ["N", 0.0, 1.92, -0.62], ["N", -1.66, -0.96, -0.62], ["N", 0.0, 0.0, 2.05], ["Al", 1.56, -0.9, -2.47], ["N", 0.0, 0.0, -3.06], ["Al", 0.0, 1.81, -2.47], ["Al", -1.56, -0.9, -2.47], ["Al", 1.55, -0.89, 2.51], ["Al", 0.0, 1.79, 2.51], ["Al", -1.55, -0.89, 2.51], ["Al", -1.54, 2.7, 0.0], ["Al", 1.57, -2.69, 0.0], ["Al", 3.11, -0.01, 0.0], ["Al", 1.54, 2.7, 0.0], ["Al", -3.11, -0.01, 0.0], ["Al", -1.57, -2.69, 0.0]]}, "notes": {"on all the methods": ["These values are for this defect alone, spread at random, with no clusters or precipitates. The higher concentrations may be far more than the crystal can dissolve.", "A charged defect comes with free carriers or with other defects that balance its charge, and their own scattering is left out, as is any heat that carriers conduct. For a shallow dopant, the free carriers can scatter more than the dopant does.", "The charge's pull on the ions is included only within the supercell. In 16 tests in r²SCAN, carrying it on to 11 Å by Coulomb's law typically raised the added resistivity by about 10% (from −4 to +21%), so it's probably a little low here, unless other charges screen that pull. The rates at the lowest frequencies typically rose by half, and at most nearly threefold, while some others fell. In 56 more tests it moved the lowest resonance by over 10% in about a tenth, and at most by a factor of two.", "Spin–orbit coupling is left out.", "In r²SCAN, the added resistivity at 1e20 per cm³ changes by 1.4% without the finest mesh of wavevectors, by relaxation times, and by 5.3% if the second neighbours' own force constants come from the strain alone.", "The pure crystal's own force constants and scattering rates were calculated once beforehand, in 203 core-hours, which the runs below leave out.", "VASP prints its BRMIX warning once in a charged cell's first, rough run, since that starts from neutral atoms' density. That one is harmless."]}, "run_times": ["r²SCAN relaxation in VASP, 2 runs (72 to 192 atoms): 295 to 601 s each on 32 vCPUs (AMD EPYC, Intel Xeon).", "r²SCAN relaxation in VASP (72 atoms): 60 s on 16 vCPUs (AMD EPYC).", "r²SCAN force constants in VASP (72 atoms): 1,951 s on 16 vCPUs (AMD EPYC).", "the change in the force constants, and the supercell's stability, 4 runs: 1 to 3 s each on 4 vCPUs (AMD EPYC, Intel Xeon).", "r²SCAN force constants in VASP, 2 runs (192 atoms): 1,059 to 3,326 s each on 32 vCPUs (AMD EPYC, Intel Xeon).", "the T-matrix, and the Boltzmann equation in phono3py, 3 runs: 180 to 231 s each on 16 vCPUs (Intel Xeon).", "the scattering's phase shifts, for any resonances, 3 runs: 62 to 76 s each on 16 vCPUs (AMD EPYC).", "HSE06 relaxation in VASP (72 atoms): 269 s on 16 vCPUs (AMD EPYC).", "HSE06 force constants in VASP (72 atoms): 1,082 s on 16 vCPUs (Intel Xeon).", "PBEsol relaxation in VASP (72 atoms): 39 s on 16 vCPUs (Intel Xeon).", "PBEsol force constants in VASP (72 atoms): 247 s on 16 vCPUs (Intel Xeon)."]}